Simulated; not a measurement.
{"formula": "Hg3ZnS4", "space_group": "P-43m", "property": "lattice thermal conductivity", "of": {"temperature_K": 300}, "method": {"name": "the phonons' Boltzmann equation with three-phonon, four-phonon and isotope scattering, and wave-like tunnelling between branches, on forces from r²SCAN+rVV10", "program": "The DFT code, phono3py 4.13 and FourPhonon 1.3, with our own scripts for the force constants", "known_error": "In our test of r²SCAN near 300 K on 7 crystals with such strongly damped phonons, it was typically a factor of 1.4 from the measured value, and mostly too low."}, "notes": ["Hg and Zn are ordered here on sites with like surroundings, over which a real sample may mix them at random. The conductivity is the ordered model's. Scattering by disorder is left out, so the disordered alloy's may be several times lower, above all where it mixes unlike masses.", "The conductivity is a mean over directions, for the perfect lattice as it is at 0 K, whether or not that survives to this temperature.", "The force constants were fitted to the forces in 78 randomly displaced supercells, with Born charges found by perturbation theory with r²SCAN.", "The strongest bonds set the cubic forces' share, which says little of a loosely held atom.", "The carriers' medians are weighted by the heat that each mode carries, and that of the free path needn't be the product of the other two. These medians follow whichever modes still carry the heat, so more scattering can raise them.", "Branches are counted from the lowest at each wavevector.", "The phonons' mesh has 1,331 wavevectors, and a listed mode's share of the heat is that of all its equivalent wavevectors together. The modes nearest Γ also stand for the longer waves that the mesh misses, so their shares, and those of the lowest frequencies, depend on the mesh. The four-phonon rates are sampled at random, so the lifetime and share of a mode that is scattered mostly that way can be far off.", "Tunnelling between branches is in the conductivity, and is left out of the shares of the heat and of the medians.", "The grains' walls are taken to scatter every phonon.", "Wavevectors q are in the reciprocal axes of the conventional cell.", "The values leave out spin–orbit coupling."], "caution": "Some of these results are doubtful; see the notes after them.", "structure": {"cell": {"a": 5.757}, "sites": [["Hg", "3c", 0, 0.5, 0.5], ["Zn", "1a", 0, 0, 0], ["S", "4e", 0.2343, 0.2343, 0.2343]], "relaxed_in": "r²SCAN+rVV10", "starting_structure": "a calculated one from the Alexandria database"}, "values": {"conductivity_W_per_m_K": 0.57, "isotopically_pure_conductivity_W_per_m_K": 0.57, "conductivity_in_100_nm_grains_W_per_m_K": 0.51, "frequency_below_which_heat_is_carried_in_100_nm_grains_cm-1": {"50%": 40, "90%": 214}, "percent_of_heat_by_the_lowest_three_branches_in_100_nm_grains": 33, "lattice_thermal_diffusivity_mm2_per_s": 0.35, "isochoric_heat_capacity_MJ_per_m3_K": 1.62, "heat_carriers": {"median_free_path_nm": 4.9, "median_speed_km_per_s": 1.2, "median_lifetime_ps": 2.9, "percent_of_heat_capacity_that_carries_half_the_heat": 1.4}, "frequency_below_which_heat_is_carried_cm-1": {"50%": 33, "90%": 128}, "percent_of_heat_by_frequency_cm-1": {"0 to 25": 37, "25 to 50": 28, "50 to 75": 16, "75 to 100": 4, "100 to 125": 3, "125 to 150": 2, "150 to 175": 0, "175 to 200": 0, "200 to 225": 2, "225 to 250": 3, "over 250": 4}, "percent_of_heat_by_branch": {"1": 18, "2": 16, "3": 5, "4": 2, "5": 3, "6": 15, "7 to 24": 42}, "modes_that_carry_the_most_heat": [{"branch": 6, "at": "q = (1/11, 1/11, 0)", "equivalent_wavevectors": 12, "frequency_cm-1": 25, "speed_km_per_s": 2.9, "lifetime_ps": 9.2, "percent_of_heat": 5.9}, {"branch": 2, "at": "q = (1/11, 0, 0)", "equivalent_wavevectors": 6, "frequency_cm-1": 9, "speed_km_per_s": 1.5, "lifetime_ps": 52, "percent_of_heat": 5.1}, {"branch": 1, "at": "q = (1/11, 0, 0)", "equivalent_wavevectors": 6, "frequency_cm-1": 9, "speed_km_per_s": 1.5, "lifetime_ps": 52, "percent_of_heat": 5.1}, {"branch": 1, "at": "q = (1/11, 1/11, 0)", "equivalent_wavevectors": 12, "frequency_cm-1": 8, "speed_km_per_s": 1.0, "lifetime_ps": 55, "percent_of_heat": 4.2}, {"branch": 2, "at": "q = (1/11, 1/11, 0)", "equivalent_wavevectors": 12, "frequency_cm-1": 16, "speed_km_per_s": 1.7, "lifetime_ps": 17, "percent_of_heat": 3.7}, {"branch": 1, "at": "q = (2/11, 1/11, 0)", "equivalent_wavevectors": 24, "frequency_cm-1": 14, "speed_km_per_s": 1.2, "lifetime_ps": 15, "percent_of_heat": 2.7}, {"branch": 6, "at": "q = (2/11, 1/11, 0)", "equivalent_wavevectors": 24, "frequency_cm-1": 35, "speed_km_per_s": 1.7, "lifetime_ps": 6.5, "percent_of_heat": 2.2}, {"branch": 9, "at": "q = (2/11, 2/11, 1/11)", "equivalent_wavevectors": 24, "frequency_cm-1": 63, "speed_km_per_s": 2.6, "lifetime_ps": 2.8, "percent_of_heat": 2.0}], "heat_capacity_weighted_anharmonic_linewidth_percent_of_frequency": 6.9, "that_linewidth_without_four_phonon_scattering_percent": 4.4, "cubic_forces_at_classical_thermal_displacements_percent_of_harmonic": 25, "four_phonon_percent_of_heat_carrying_phonons_scattering": 43, "tunnelling_percent_of_conductivity": 28}, "ground_state": {"method": "r²SCAN+rVV10", "program": "dft", "energy_above_hull_meV_per_atom": 42, "magnetic_order": "none"}, "notes_on_the_results": {"notes": ["The conductivity would be 96% higher without four-phonon scattering, and 1% lower in the relaxation-time approximation. The rise without four-phonon scattering is more than those collisions' share suggests, partly since it rests on modes with little other scattering, which are sampled coarsely.", "Our own correction for the longest sound waves, which phono3py's mesh samples poorly, gives 8% of the conductivity.", "Tunnelling isn't calculated again for the mean values without four-phonon scattering, with one isotope of each element and in grains, but is held at 0.16 W/(m K).", "By the fitted force constants, the lowest optical mode at Γ is 19 cm⁻¹, with 93% of its kinetic energy on Hg; and the lowest mode of the waves that double the cell, at R, is 19 cm⁻¹, with 91% of its kinetic energy on Hg. Under 40 cm⁻¹ the fit can be off by tens of cm⁻¹, and can hide a weak instability.", "At 300 K its phonons are strongly damped. Heat then also shifts their frequencies, which is left out, and can change the value by a third or more.", "A separate calculation of its harmonic spectrum, by frozen waves, found no imaginary mode at its own wavevectors.", "The remaining notes are on the crystal's structure and ground state.", "In r²SCAN+rVV10, a gap as narrow as this crystal's is often half the real one, or less."]}, "run_times": {"this_property": ["Drawing of randomly displaced supercells: 1 s on 4 vCPUs (AMD EPYC).", "r²SCAN+rVV10 single point, 82 runs: from 10 s (24 atoms, 30 k-points) to 63 s (40 atoms, 72 k-points) on 16 vCPUs (AMD EPYC), summing to 33 min.", "r²SCAN DFPT permittivity and Born charges with their ground state (8 atoms, 256 k-points, further k-points of its own for the field's response): 1.7 min on 4 vCPUs (AMD EPYC 7R13).", "phono3py and FourPhonon, phonon Boltzmann transport with three-phonon scattering and randomly sampled four-phonon processes, after a fit of force constants to given forces (8 atoms, 1,331 three-phonon q-points): 64 s on 16 vCPUs (AMD EPYC).", "Together these used 9.2 vCPU-hours."]}}